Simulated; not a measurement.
{"formula": "Fe3Co4Rh", "space_group": "P4/mmm", "property": "magnetocrystalline anisotropy and orbital moments", "method": {"name": "r²SCAN with spin–orbit coupling, in the projected form, by second variation, summed by tetrahedra, without the spins' canting", "program": "dft", "known_error": "On 20 ferromagnetic metals in our tests, given their measured structures and orders, it had the measured easy direction for 16 and the anisotropy constant within a factor of two for 10, but another order can reverse its sign. r²SCAN has no unique form for spins that can tilt. On 60 random magnets with small cells, in the DFT code but with smearing, older PAW data and coarser k-meshes, the spin–orbit part in its multicollinear form, which we trust less, differed from the projected form's by a median of 21%, and had the other sign for 6."}, "notes": ["The anisotropy field is 2K/M, the magnetic hardness is √(K/μ₀M²), and the bound on the energy product is for a coercivity as large as that field.", "The anisotropy is for 0 K, and includes the dipolar energy. We haven't tested the orbital moments against measurements.", "An element's sites are numbered as they come in the structure.", "The remaining notes are on the crystal's structure and ground state.", "r²SCAN puts the magnetic metals Cr, Fe and Co too low in energy beside many of their compounds, so one that has been made can seem unstable, most of all where that element is among its competing phases.", "r²SCAN can give a metal moments that are too large, or that the real one lacks, and can choose the wrong order."], "caution": "Some of these results are doubtful; see the notes after them.", "structure": {"cell": {"a": 4.004, "c": 5.866}, "sites": [["Fe", "1a", 0, 0, 0], ["Fe", "1b", 0, 0, 0.5], ["Fe", "1c", 0.5, 0.5, 0], ["Co", "4i", 0, 0.5, 0.2392], ["Rh", "1d", 0.5, 0.5, 0.5]], "relaxed_in": "r²SCAN", "starting_structure": "a calculated one from the Alexandria database"}, "values": {"anisotropy_constant_MJ_per_m3": 0.15, "anisotropy_energy_meV_per_magnetic_atom": 0.012, "easy_axis": "c", "direction_is_clear_of_the_k_point_error": true, "anisotropy_field_T": 0.17, "magnetic_hardness_parameter": 0.2, "bound_on_the_energy_product_kJ_per_m3": 271, "spin_magnetisation_T": 2.14, "orbital_moments_μB": {"spins along c": {"Fe1": 0.058, "Fe2": 0.067, "Fe3": 0.049, "Co": 0.064, "Rh": 0.078}, "spins along a": {"Fe1": 0.052, "Fe2": 0.054, "Fe3": 0.046, "Co": 0.066, "Rh": 0.088}}}, "ground_state": {"method": "r²SCAN", "program": "dft", "energy_above_hull_meV_per_atom": 34, "magnetic_order": "ferromagnetic"}, "notes_on_the_results": {"notes": ["Spin–orbit coupling is added to the collinear state by second variation. In r²SCAN the spin moments within atomic spheres are Fe1 3.04, Fe2 3.14, Fe3 3.00, Co 2.01, Rh 0.95 μB. The magnetic atoms are taken to be those of Fe1, Fe2, Fe3 and Co.", "The easy axis is c. Spins at right angles to it, along a, cost 0.0124 meV per magnetic atom more, so K = 0.147 MJ/m³, to within about 0.066 from the k-points and how they are summed.", "In meV per magnetic atom, the energy along a less that along c is made of +0.0260 from spin–orbit coupling in second variation with smearing, −0.0110 from removing the smearing and −0.0026 from the dipolar fields between the atoms (without a sample's shape). Half the change in each element's spin–orbit energy is Fe +0.0466, Co −0.0291, Rh +0.0089. That splits what two elements cause together equally between them, and would add up to the first part if second order were exact.", "Orbital moments are means over a site's atoms, projected on orthogonalised (Löwdin) atomic orbitals, in second variation, and positive where parallel to the atom's spin.", "The elements' parts nearly cancel, so second variation may be far off a self-consistent result.", "The dipolar part is summed over the spin density of the run without spin–orbit coupling. It leaves out each atom's field on itself, taking an atom to be all the points that lie nearest to it.", "In its projected form, r²SCAN sees the spin density only along the direction that is being tested, so a tilt of the spins away from that direction has no exchange field. Symmetry lets the spins cant when they lie along some of these directions. The projected form leaves out the energy of that canting, which can exceed the whole anisotropy, and reverse its sign.", "The finest k-mesh has 15,309 points. The directions' energies are summed on it by tetrahedra, which have no smearing but converge more slowly with the k-mesh. The density, the spin and orbital moments and the elements' shares have a Gaussian smearing of 0.1 eV. The PAW data and the cutoff, of 561 eV, are the defaults of the DFT code.", "The remaining notes are on the crystal's structure and ground state.", "The ground state leaves out spin–orbit coupling, which is strong on Rh, and can change or remove the moments, and with them the order and any gap."]}, "run_times": {"this_property": ["r²SCAN single point (8 atoms, 567 k-points, spin-polarised): 24 s on 4 vCPUs (Intel Xeon).", "NumPy and SciPy, dipolar sum over the spin density: 4 s on 4 vCPUs (Intel Xeon).", "r²SCAN single point with force-theorem magnetic anisotropy, continued from the converged state, 2 runs (8 atoms, 567 k-points, spin-polarised): 3.6 min (4,536-point k-mesh for the non-self-consistent bands) and 6.2 min (15,309-point k-mesh for the non-self-consistent bands) on 4 vCPUs (Intel Xeon).", "Together these used 41 vCPU-minutes."]}}